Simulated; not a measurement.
{"formula": "Cs3NaAg2F9", "space_group": "P-3m1", "property": "refractive index and optical absorption", "method": {"name": "r²SCAN by independent particles, moved to HSE06's gap, without excitons, local fields, phonons or spin–orbit coupling", "program": "dft", "known_error": "We have no test on magnets, and in our tests on 54 other crystals with direct gaps over 1.2 eV, it missed the refractive index measured below the gap by 3% on average."}, "notes": ["The onsets share the error of HSE06's gap. We have no test on such magnets, and in our tests on 44 magnetic insulators of 3d metals HSE06 missed the measured gap by 0.7 eV on average.", "The remaining notes are on the crystal's structure and ground state.", "r²SCAN can choose the wrong magnetic order, or give one to a crystal that really has none."], "caution": "Some of these results are doubtful; see the notes after them.", "values": {"refractive_index_at_long_wavelengths": 2.59, "electronic_permittivity": 6.72, "refractive_index_at_589_nm": 2.17, "refractive_index_at_589_nm_by_polarisation": {"across c": 1.54, "along c": 3.7}, "birefringence_at_long_wavelengths": 0.78, "birefringence_at_589_nm": 3.375, "abbe_number": null, "onset_of_direct_absorption_at_1_per_μm_eV": 1.08, "onset_above_band_gap_eV": 0.06, "onset_of_direct_absorption_at_10_per_μm_eV": 1.22, "direct_absorption_at_589_nm_per_μm": 43, "efficiency_of_an_ideal_solar_cell_0.5_μm_thick_by_direct_absorption_percent": 29.7}, "structure": {"cell": {"a": 6.242, "c": 7.651}, "sites": [["Cs", "1a", 0, 0, 0], ["Cs", "2d", "1/3", "2/3", 0.3447], ["Na", "1b", 0, 0, 0.5], ["Ag", "2d", "1/3", "2/3", 0.8397], ["F", "3e", 0.5, 0, 0], ["F", "6i", 0.1725, 0.8275, 0.6806]], "relaxed_in": "r²SCAN", "starting_structure": "a calculated one from the Alexandria database"}, "ground_state": {"method": "r²SCAN", "program": "dft", "energy_above_hull_meV_per_atom": 16, "magnetic_order": "antiferromagnetic"}, "notes_on_the_results": {"notes": ["Every transition is moved up by 0.57 eV, which makes the least direct gap 1.08 eV, as in HSE06. The band gap in HSE06 is 1.02 eV, and without phonons nothing is absorbed between the two.", "The transition across r²SCAN's least direct gap is weak: its Kane energy 2|p|²/m is 0.05 eV, as a mean over polarisations (0.07 across c and 0.03 along c). No transition at that point up to 3.0 eV higher has a mean Kane energy of 1 eV.", "The polarisations' onsets lie close together: their spread, from where one reaches 1 per μm to where all do, is 0.02 eV.", "Up to 8 eV, the mean ε₂, smoothed by 0.1 eV, has peaks of 16 at 1.4 eV, 9.0 at 2.1 eV and 2.0 at 4.7 eV.", "Light of 589 nm lies above the direct gap, so the index there is the real part of a complex one, which we haven't tested and which can change fast with the wavelength. The mean index doesn't rise from 656 nm to 486, where it is 2.41 and 0.09, so it has no Abbe number.", "Sunlight (AM1.5G) offers 47.2 mA/cm² above the band gap of 1.02 eV, of which a film 500 nm thick on a mirror, with no reflection at its front, absorbs 44.3 by direct transitions. With only the radiative loss of a perfect absorber with that gap, a film's efficiency would be 29.7%. That is as uncertain as the absorption near the edge.", "The shift exceeds the gap that it corrects, so the strength of the absorption near the edge is uncertain. Where that absorption is strong, the index is uncertain too, even at long wavelengths. In a magnet one shift for all transitions is crude, and those within an ion's own shell, which colour many such crystals, are missing. Its magnetic order, with its orbitals, has less symmetry than the given structure, and so adds to any difference between polarisations. Domains, or warmth, would average that part out.", "The order of its spins splits polarisations that the given structure makes alike, so the spread of the onsets is unsure, and the birefringence may owe something to that order.", "The remaining notes are on the crystal's structure and ground state.", "In its magnetic order, a distortion strains the crystal by up to 1.6% and shifts atoms by up to 0.06 Å, which is averaged out in the structure that is given.", "Without a U, the gap in r²SCAN of a compound with moments on an open d shell can be several times too narrow."]}, "run_times": {"this_property": ["HSE06 single point with band energies (30 atoms, 24 k-points, bands at 7 k-points, spin-polarised): 76 s on 32 vCPUs (Intel Xeon).", "r²SCAN single point with independent-particle optics (30 atoms, 72 k-points, 241 bands, k·p interpolation between the k-points, spin-polarised): 2.7 min on 16 vCPUs (Intel Xeon).", "r²SCAN single point with independent-particle optics (30 atoms, 72 k-points, 1 k-point for the optics, 41 empty bands, spin-polarised): 95 s on 16 vCPUs (Intel Xeon).", "Together these used 1.8 vCPU-hours."]}}